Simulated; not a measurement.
{"formula": "AgSc(SeO4)2", "space_group": "C2/m", "property": "quasiparticle band gap", "method": {"name": "G₀W₀ from r²SCAN with the DFT code's correction for the incomplete basis, without phonons or spin–orbit coupling, but for the values that name the coupling", "program": "The DFT code, with the basis correction from", "known_error": "In our tests on 29 compounds of Ag, G₀W₀ from r²SCAN with the basis correction and the self-energy's diagonal alone missed 16 measured band gaps by 0.2 eV on average (by 7% in the median) and by 0.4 at worst, and was too wide in 4 and too narrow in 12. It lay from 0.27 eV below to 0.70 eV above the 13 measured optical gaps, which excitons can lower, and differed from them by 9% in the median. Spin–orbit coupling was included in those tests."}, "notes": ["For the gap with spin–orbit coupling, each band edge is moved as the coupling moves it in r²SCAN.", "Excitons absorb light below this gap: by some tens of meV in a covalent semiconductor, by up to several tenths of an eV in an oxide, and by 1 to 4 eV where molecular ions or separate groups, such as NO₂⁻ or VO₄³⁻, hold them.", "Coordinates of k are in the reciprocal axes of the conventional cell."], "structure": {"cell": {"a": 8.59, "b": 5.611, "c": 7.308, "beta": 91.4}, "sites": [["Ag", "2a", 0, 0, 0], ["Sc", "2c", 0, 0, 0.5], ["Se", "4i", 0.3531, 0, 0.2694], ["O", "4i", 0.233, 0, 0.4414], ["O", "4i", 0.2693, 0, 0.0695], ["O", "8j", 0.0337, 0.2614, 0.7061]], "relaxed_in": "r²SCAN", "starting_structure": "a calculated one, made by putting other elements into a structure from the Materials Project or the Crystallography Open Database and relaxing it with the learned potential PET-OMat"}, "values": {"band_gap_eV": 5.35, "gap_type": "indirect", "valence_top_at": "zone-boundary point k = (0.5, 0.5, −0.5)", "conduction_bottom_at": "Γ", "least_direct_gap_eV": 5.62, "least_direct_gap_at": "Γ", "numerical_error_eV": 0.25, "quasiparticle_weight_at_valence_top": 0.77, "quasiparticle_weight_at_conduction_bottom": 0.82, "gap_between_the_same_states_in_r²SCAN_eV": 2.58, "gap_between_the_same_states_with_bare_exchange_eV": 13.2, "band_gap_with_spin_orbit_eV": 5.3, "least_direct_gap_with_spin_orbit_eV": 5.56}, "ground_state": {"method": "r²SCAN", "program": "dft", "energy_above_hull_meV_per_atom": 12, "band_gap_eV": 2.58, "magnetic_order": "none"}, "notes_on_the_results": {"notes": ["On 36 k-points, with the screening and the empty bands cut off at 100 eV, G₀W₀'s gap is an unconverged 4.84 eV between the final edge states. Extrapolating the mesh, from 18 and 36 points, changes that by −0.01 eV. The DFT code's own correction for the incomplete basis, taken from two further runs on that finer mesh, one without it and one with it and with the program's own choice of bands and screening cutoff, changes it by +0.51 eV. An edge lies between the mesh's points, where the correction is interpolated. The numerical error is about ±0.25 eV, mostly from the basis. The basis's share of that error isn't measured for this crystal, but is taken as 40% of the correction, and at least 0.25 eV.", "G₀W₀ more than doubles r²SCAN's gap, so it depends more than usual on that start. In our tests on 14 such crystals (with an extrapolated basis), a start from HSE06 gave 0.1 to 1.3 eV more, with a median of 0.45.", "The compact d levels of Ag converge very slowly with the basis in GW, so where they form a band edge, the gap rests on the DFT code's correction for that basis, and may be off by a few tenths of an eV.", "As is usual, this G₀W₀ takes only the self-energy's diagonal, and linearises the quasiparticle equation. The weights Z are from the runs without the basis correction.", "The DFT code gives the quasiparticle levels and their correction for the basis, and our own scripts extrapolate them in k-points and interpolate them onto a denser mesh of k-points."]}, "run_times": {"this_property": ["G₀W₀@r²SCAN quasiparticle energies with their ground state (12 atoms, 18 k-points, 455 bands, 100 eV screening cutoff): 12 s on 4 vCPUs (AMD EPYC).", "G₀W₀@r²SCAN quasiparticle energies with their ground state (12 atoms, 36 k-points, 455 bands, 100 eV screening cutoff): 11 s on 16 vCPUs (AMD EPYC).", "r²SCAN single point with band energies (12 atoms, 48 k-points, bands at 15 k-points): 5 s on 4 vCPUs (AMD EPYC).", "G₀W₀@r²SCAN quasiparticle energies without the basis correction, with their ground state (12 atoms, 36 k-points, 455 bands, 100 eV screening cutoff): 75 s on 4 vCPUs (Intel Xeon).", "G₀W₀@r²SCAN quasiparticle energies with the basis correction, with their ground state (12 atoms, 36 k-points, 305 bands, 101 eV screening cutoff): 78 s on 4 vCPUs (Intel Xeon).", "r²SCAN+SOC single point with band energies (12 atoms, 48 k-points, with a search for the band edges over many further k-points): 10 s on 16 vCPUs (AMD EPYC).", "Together these used 17 vCPU-minutes."]}}